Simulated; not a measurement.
{"formula": "CoNi6Al", "space_group": "P4/mmm", "property": "relaxed structure and formation energy", "method": {"name": "r²SCAN", "program": "dft", "known_error": "On magnetic metals in our tests, it missed measured formation enthalpies by 0.08 eV per atom and volumes by 2% on average. Its competing phases and elements may have used any of our builds. Put on one zero, their energies agreed within 0.13 meV per atom in nine of ten, but about one magnetic run in fifty ended in another state."}, "notes": ["A learned potential took the relaxation's first steps, and DFT finished it. No distortion of lower symmetry was looked for, except any that an order of spins or orbitals brings, so the crystal may be unstable against one.", "The hull is built from a list of measured and predicted phases of these elements, in the same method. Most of those were relaxed by a learned potential and then loosely by DFT, which in a few left the potential's cell as it was.", "In our tests the cohesive energies of 22 transition metals missed by 0.4 eV per atom on average, and a compound carries its elements' errors in proportion.", "The states at the Fermi level are averaged over about 0.1 eV.", "A label such as Ni1 counts that element's sites, in the structure's order.", "The formation energy is relative to ferromagnetic fcc Co (lower in r²SCAN than its usual form), ferromagnetic fcc Ni and fcc Al.", "Our list of phases has no other structure of this formula, so none was compared.", "The relaxed crystal is itself among the listed phases, one from the Materials Project.", "r²SCAN puts the magnetic metals Cr, Fe and Co too low in energy beside many of their compounds, so one that has been made can seem unstable, most of all where that element is among its competing phases. In our tests, the formation energies of CoSb, Co₂P, Zr₂Co, HfCo₂, FeGe, FeSi and Cr₃Si lay about 0.1 to 0.2 eV per atom above measured ones, but those of Pt's alloys with Cr or Fe (CrPt₃, FePt, FePt₃ and Fe₃Pt) lay about as far below.", "r²SCAN can give a metal moments that are too large, or that the real one lacks, and can choose the wrong order."], "structure": {"cell": {"a": 3.499, "c": 7.061}, "sites": [["Co", "1a", 0, 0, 0], ["Ni", "1c", 0.5, 0.5, 0], ["Ni", "1d", 0.5, 0.5, 0.5], ["Ni", "4i", 0, 0.5, 0.2461], ["Al", "1b", 0, 0, 0.5]], "relaxed_in": "r²SCAN", "before_relaxation": {"source": "a calculated one from the Materials Project", "space_group": "P4/mmm", "cell": {"a": 3.523, "c": 7.073}, "sites": [["Co", "1a", 0, 0, 0], ["Ni", "1c", 0.5, 0.5, 0], ["Ni", "1d", 0.5, 0.5, 0.5], ["Ni", "4i", 0, 0.5, 0.2438], ["Al", "1b", 0, 0, 0.5]]}}, "values": {"formation_energy_eV_per_atom": -0.204, "energy_above_hull_meV_per_atom": 14, "cohesive_energy_eV_per_atom": 4.73, "band_gap_eV": 0.0, "states_at_fermi_level_per_eV_per_atom": 0.68, "unenhanced_sommerfeld_coefficient_mJ_per_K2_per_mol_of_atoms": 1.6, "density_g_per_cm3": 8.42, "volume_Å3_per_atom": 10.8, "magnetic_order": "ferromagnetic", "kind_of_order_is_decided_in_this_method": true, "net_moment_μB_per_formula_unit": 5.31, "dimensions_of_bonding": 3, "is_polar": false, "nearest_neighbours_Å": {"Co–Ni": 2.47, "Ni–Al": 2.47, "Ni–Ni": 2.47}, "neighbours": {"Co": "12 Ni at 2.47 Å [cuboctahedron]", "Ni1": "8 Ni at 2.47 Å and 4 Co at 2.47 Å [cuboctahedron]", "Ni2": "4 Al at 2.47 Å and 8 Ni at 2.50 Å [cuboctahedron]", "Ni3": "2 Co at 2.47 Å, 8 Ni (6 at 2.47 and 2 at 2.50 Å) and 2 Al at 2.50 Å [cuboctahedron]", "Al": "12 Ni (4 at 2.47 and 8 at 2.50 Å) [cuboctahedron]"}, "shortest_distances_of_other_pairs_Å": {"Co–Co": 3.5, "Al–Al": 3.5, "Co–Al": 3.53}, "lowest_mixture_of_other_formulas": [{"formula": "Ni3Al", "space_group": "Pm-3m", "share_of_atoms": 0.5, "formation_energy_eV_per_atom": -0.424, "structure_is_from": "the Materials Project"}, {"formula": "CoNi8", "space_group": "I4/mmm", "share_of_atoms": 0.321, "formation_energy_eV_per_atom": -0.007, "structure_is_from": "Alexandria"}, {"formula": "CoNi", "space_group": "Pmma", "share_of_atoms": 0.179, "formation_energy_eV_per_atom": -0.024, "structure_is_from": "our own calculations"}], "energy_above_that_mixture_meV_per_atom": 14}, "run_times": {"relaxation_and_ground_state": ["The learned potential PET-OMat, first guess at the structure, which DFT may not use (8 atoms): 9 s on 4 vCPUs (AMD EPYC).", "r²SCAN single point, 11 runs: from 5 s (8 atoms, 100 k-points, spin-polarised) to 2.0 min (32 atoms, 128 k-points, spin-polarised, light settings) on 4 vCPUs, summing to 8.6 min.", "r²SCAN single point (32 atoms, 256 k-points, spin-polarised): 4.2 min on 16 vCPUs (Intel Xeon).", "r²SCAN relaxation, 4 runs (8 atoms, spin-polarised): from 16 s (432 k-points, 5 steps) to 29 s (980 k-points, 4 steps) on 4 vCPUs, summing to 82 s.", "r²SCAN relaxation (16 atoms, 256 k-points, spin-polarised, 5 steps): 4 s on one H100 GPU.", "r²SCAN relaxation, 2 runs (32 atoms, spin-polarised): 3.2 min (128 k-points, 4 steps) and 9.7 min (256 k-points, 5 steps) on 16 vCPUs (Intel Xeon).", "r²SCAN single point, 6 runs (spin-polarised, light settings): from 43 s to 2.7 min (both of those: 8 atoms, 512 k-points) on 4 vCPUs, summing to 10 min.", "r²SCAN single point, 3 runs (spin-polarised): from 89 s (16 atoms, 512 k-points) to 3.7 min (32 atoms, 256 k-points) on one H100 GPU, summing to 7.3 min.", "r²SCAN single point (32 atoms, 256 k-points, spin-polarised): 4.0 min on 32 vCPUs (AMD EPYC).", "r²SCAN relaxation (16 atoms, 256 k-points, spin-polarised, 6 steps): 3.2 min on 16 vCPUs (AMD EPYC).", "r²SCAN relaxation (32 atoms, 128 k-points, spin-polarised, 4 steps): 4.8 min on one H100 GPU.", "r²SCAN single point with band energies, 2 runs (8 atoms, 980 k-points, bands at 242 k-points, spin-polarised): 27 to 41 s each on 4 vCPUs.", "r²SCAN single point with band energies (8 atoms, 980 k-points, bands at 242 k-points, spin-polarised): 2.6 min on 4 vCPUs (Intel Xeon Platinum 8375C).", "Together these used 9.1 vCPU-hours and 12 min of an H100."]}}